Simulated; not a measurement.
{"formula": "YAgSn3", "space_group": "Pbcm", "property": "orbital make-up of the electronic states", "method": {"name": "r²SCAN, with Löwdin's projections of the states", "program": "our DFT code", "known_error": "In our tests on 61 crystals, our DFT code and VASP agreed within 0.05 eV on a centre and 1 point on a share nine times in ten, but another choice of orbitals often changes a share by 10 to 60% of itself, and typically moves a centre by 0.1 eV, or by 0.3 for an early metal's d and 0.7 for a metal's p."}, "notes": ["Our DFT code projects the states on free atoms' orbitals, made orthogonal by Löwdin's method, and our own script averages over energy, so counts and shares are approximate.", "A shell's centre is the mean energy of the middle 80% of its filled states, over all its element's atoms, and its marks are the means around their 10% and 90% points. Its count includes its share of the bonds, so a formally empty shell has one too.", "Energies are from the Fermi level, and states are counted down to −12 eV, or −17 for Y 4d, Sn 5s and Sn 5p. A shell may have gaps between its marks, so its centre is a mean and needn't be a level. Weight in a distant band can pull a mark far out, and the centre too.", "Densities of states are of both spins, and are converged to about 5%, except beside narrow peaks and in dips. Those at the Fermi level are averaged over about 0.1 eV, so beside a steep edge they take in its tail.", "The rest of the states lies in shells that aren't named, such as most elements' outer s, or in no orbital, as between the atoms. Most metals' empty p shells aren't projected on, so their neighbours' counts and shares take in part of that weight.", "The d shell of Y is wide enough to take in part of the neighbours' states, so its weight in the filled states and at the Fermi level can be too high.", "These states are calculated without spin–orbit coupling, which would split Sn 5p.", "The remaining notes are on the crystal's structure and ground state.", "r²SCAN puts grey tin, the reference for Sn, about 0.1 eV per atom too far below white tin, the metal (against the real difference in Mehl et al., arXiv:2010.07168). So a metal's formation energy can be about 0.1 eV too high for each Sn atom, as our fit to measured intermetallics also finds, with a wide scatter. That changes its energy above the hull only where elemental Sn is a competing phase."], "structure": {"cell": {"a": 12.9, "b": 6.195, "c": 6.14}, "sites": [["Y", "4d", 0.1913, 0.0085, 0.25], ["Ag", "4c", 0.39, 0.25, 0], ["Sn", "4c", 0.9994, 0.25, 0], ["Sn", "4d", 0.2453, 0.5125, 0.25], ["Sn", "4d", 0.4258, 0.8496, 0.25]], "relaxed_in": "r²SCAN", "starting_structure": "a calculated one from the Alexandria database"}, "values": {"filled_shells": {"Y 4d": {"electrons_per_atom": 2.3, "centre_eV": -2.15, "lower_mark_eV": -6.9, "upper_mark_eV": -0.3}, "Ag 4d": {"electrons_per_atom": 9.8, "centre_eV": -5.29, "lower_mark_eV": -6.2, "upper_mark_eV": -4.4}, "Sn 5s": {"electrons_per_atom": 1.5, "centre_eV": -7.14, "lower_mark_eV": -9.5, "upper_mark_eV": -2.7}, "Sn 5p": {"electrons_per_atom": 2.7, "centre_eV": -2.65, "lower_mark_eV": -6.9, "upper_mark_eV": -0.6}}, "states_at_the_fermi_level_per_eV_per_atom": 0.43, "mean_states_per_eV_per_atom_in_ranges_from_the_fermi_level": {"−1.5 to 0 eV": 0.56, "−0.3 to 0 eV": 0.41, "0 to 0.3 eV": 0.42, "0 to 1.5 eV": 0.39}, "shares_at_the_fermi_level_percent": {"Sn 5p": 57, "Y 4d": 28, "Sn 5s": 6, "Ag 4d": 3, "the rest": 5}, "states_at_the_fermi_level_per_eV_per_atom_of_its_element": {"Y 4d": 0.61, "Ag 4d": 0.068, "Sn 5s": 0.041, "Sn 5p": 0.41}}, "ground_state": {"method": "r²SCAN", "program": "our DFT code", "energy_above_hull_meV_per_atom": 82, "magnetic_order": "none"}, "notes_on_the_results": {"notes": ["Within 1.5 eV of the Fermi level the density of states, per eV and atom and averaged over about 0.1 eV, is highest (0.68) at −1.00 eV. Within 1.5 eV of the Fermi level it is lowest (0.30) at +0.75 eV."]}, "run_times": {"this_property": ["Our DFT code, r²SCAN single point with density of states (20 atoms, 108 k-points, 605-point k-mesh for the density of states): 1.7 min on 16 vCPUs (Intel Xeon)."]}}